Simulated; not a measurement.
{"formula": "Ba6PSe2I3", "space_group": "C2/m", "property": "plasma frequency and Fermi velocity", "method": {"name": "r²SCAN+rVV10", "program": "The DFT code and BoltzTraP2 26.3.1", "known_error": "In our tests on 28 metals, its plasma frequencies missed the measured ones by 13% in the median and were mostly too high, most of all in the magnets Fe and FeSn, at 1.7 and 2.6 times the measured."}, "notes": ["BoltzTraP2 interpolated the bands from 398 irreducible k-points. The sums over the Fermi surface are at 300 K, without spin–orbit coupling. The plasma frequency is Drude's, unscreened. All electrons are taken to have one mean free path λ, which isn't calculated. Correlations that make electrons heavier are left out."], "structure": {"cell": {"a": 8.179, "b": 14.155, "c": 8.502, "beta": 108.67}, "sites": [["Ba", "4i", 0.253, 0, 0.786], ["Ba", "8j", 0.2329, 0.1623, 0.2122], ["P", "2a", 0, 0, 0], ["Se", "4g", 0, 0.3337, 0], ["I", "2d", 0, 0.5, 0.5], ["I", "4h", 0, 0.1694, 0.5]], "relaxed_in": "r²SCAN+rVV10", "starting_structure": "a calculated one from the Alexandria database"}, "values": {"plasma_frequency_eV": 2.95, "rms_fermi_velocity_1e5_m_per_s": 5.76, "resistivity_times_mean_free_path_1e-16_ohm_m2": 33.3, "lowest_plasma_frequency_eV": 2.75, "highest_plasma_frequency_eV": 3.08, "resistivity_times_mean_free_path_along_best_axis_1e-16_ohm_m2": 31.2, "resistivity_times_mean_free_path_along_worst_axis_1e-16_ohm_m2": 36.4}, "ground_state": {"method": "r²SCAN+rVV10", "program": "dft", "energy_above_hull_meV_per_atom": 0, "magnetic_order": "none"}, "notes_on_the_results": {"notes": ["The plasma frequency is 3.08 eV along b, 3.02 at 8° from a and 2.75 at 8° from the normal to the ab plane, with a root mean square of 2.95. On their own k-mesh, these sums have 0.39 states per eV and atom at the Fermi level.", "The resistivity times λ is 31.2 × 10⁻¹⁶ Ω m² along b, 32.7 at 8° from a and 36.4 at 8° from the normal to the ab plane, with a harmonic mean of 33.3."]}, "run_times": {"this_property": ["r²SCAN+rVV10 single point with band energies, 5 runs (12 atoms, 96 k-points): from 20 s (bands at 55 k-points) to 46 s (bands at 320 k-points) on 16 vCPUs (Intel Xeon), summing to 2.7 min.", "BoltzTraP2, band interpolation and Boltzmann transport, 3 runs (12 atoms, 5 bands): from 2 s (55 irreducible k-points) to 3 s (398 irreducible k-points) on 4 vCPUs (Intel Xeon), summing to 7 s.", "Together these used 44 vCPU-minutes."]}}